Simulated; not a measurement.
{"series": "ZrO2 with 2n Gd on cation sites, n Ti on cation sites and n anion vacancies, in a cell of 32 formula units, stress-free", "what_changes": "the number n", "about": "These values are gathered from the members' own records, and the series may have further members that aren't given here. A pair of members is compared in the methods that have both. The methods disagree on it if two put it in opposite orders, each by more than any stated margin, and it's otherwise too close to tell if one is within that margin. Signs are counted likewise. A percentage is null where the mean size is within the margin. Agreement between methods doesn't show that they're right.", "quantities": [{"quantity": "the monoclinic (P2₁/c) phase's energy over the polar phase's, in meV per formula unit"}, {"quantity": "the tetragonal (P4₂/nmc) phase's energy over the polar phase's, in meV per formula unit"}, {"quantity": "the polar phase's gap, in eV", "methods_and_checks": ["DFT, from structures that the learned potential PET-MAD proposed. Each semilocal functional has its own relaxations, and any other method is a single point on those of r²SCAN+rVV10. The gap counts a defect's level. The nearest checks against measurements follow. The HSE06 gap, against a film of Hf0.5Zr0.5O2: 6% too high on 1 value (mark 10%). This met our marks."], "agreement": {"margin": 0.03, "all methods": {"on_each_pair's_order": {"agree": 3, "disagree": 0}}, "r²SCAN against r²SCAN+rVV10": {"on_each_pair's_order": {"agree": 3, "disagree": 0}, "mean_difference": -0.00667, "mean_absolute_difference_as_percent_of_the_mean_size": 0.2}, "PBEsol against r²SCAN+rVV10": {"on_each_pair's_order": {"agree": 3, "disagree": 0}, "mean_difference": -0.427, "mean_absolute_difference_as_percent_of_the_mean_size": 11.7}, "LDA against r²SCAN+rVV10": {"on_each_pair's_order": {"agree": 3, "disagree": 0}, "mean_difference": -0.403, "mean_absolute_difference_as_percent_of_the_mean_size": 11.1}, "HSE06 against r²SCAN+rVV10": {"on_each_pair's_order": {"agree": 3, "disagree": 0}, "mean_difference": 1.19, "mean_absolute_difference_as_percent_of_the_mean_size": 32.6}}}, {"quantity": "the barrier to uniform reversal by the tetragonal structure, in meV per formula unit"}, {"quantity": "the barrier to uniform reversal across the cation planes, in meV per formula unit"}, {"quantity": "the barrier on the lowest free path found, in meV per formula unit"}, {"quantity": "the polarisation that reverses by the tetragonal structure, in μC/cm²", "methods_and_checks": ["DFT, from structures that the learned potential PET-MAD proposed. Each semilocal functional has its own relaxations, and any other method is a single point on those of r²SCAN+rVV10. The nearest checks against measurements follow, for r²SCAN+rVV10. The polarisation by the tetragonal route, against spontaneous ones inferred from Y-doped HfO2 films: 12% off on 3 values (mark 20%). This met our marks. That polarisation, against √3 times the remanent one of (111) HfO2 films with Ce, Y or Zr: 2.1 times as large on 5 values (mark 20%); the changes are 46% off; 2 of 2 go the right way. This missed our marks. A remanent value counts only the part of a film that is polar and switches."], "agreement": {"margin": 0.3, "all methods": {"on_each_pair's_order": {"agree": 1, "disagree": 0}}, "r²SCAN against r²SCAN+rVV10": {"on_each_pair's_order": {"agree": 1, "disagree": 0}, "mean_difference": -2.05, "mean_absolute_difference_as_percent_of_the_mean_size": 4.1}, "PBEsol against r²SCAN+rVV10": {"on_each_pair's_order": {"agree": 1, "disagree": 0}, "mean_difference": 0.8, "mean_absolute_difference_as_percent_of_the_mean_size": 1.6}, "LDA against r²SCAN+rVV10": {"on_each_pair's_order": {"agree": 1, "disagree": 0}, "mean_difference": 2.4, "mean_absolute_difference_as_percent_of_the_mean_size": 4.8}}}, {"quantity": "the polarisation that reverses across the cation planes, in μC/cm²", "methods_and_checks": ["DFT, from structures that the learned potential PET-MAD proposed. Each semilocal functional has its own relaxations, and any other method is a single point on those of r²SCAN+rVV10. The nearest checks against measurements follow, for r²SCAN+rVV10. The polarisation by the tetragonal route, against spontaneous ones inferred from Y-doped HfO2 films: 12% off on 3 values (mark 20%). This met our marks. That polarisation, against √3 times the remanent one of (111) HfO2 films with Ce, Y or Zr: 2.1 times as large on 5 values (mark 20%); the changes are 46% off; 2 of 2 go the right way. This missed our marks. A remanent value counts only the part of a film that is polar and switches."]}]}